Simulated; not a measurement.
{"formula": "Ag2Ga6Al", "space_group": "P-6m2", "property": "relaxed structure and formation energy", "method": {"name": "r²SCAN", "program": "dft", "known_error": "On alloys and other crystals with few anions or none in our tests, it missed measured formation enthalpies by 0.05 eV per atom and volumes by 1.5% on average. Its competing phases and elements may have used any of our builds. Put on one zero, their energies agreed within 0.13 meV per atom in nine of ten, but about one magnetic run in fifty ended in another state."}, "notes": ["A learned potential took the relaxation's first steps, and DFT finished it. No distortion of lower symmetry was looked for, except any that an order of spins or orbitals brings, so the crystal may be unstable against one.", "The hull is built from a list of measured and predicted phases of these elements, in the same method. Most of those were relaxed by a learned potential and then loosely by DFT, which in a few left the potential's cell as it was.", "In our tests the cohesive energies of 22 transition metals missed by 0.4 eV per atom on average, and a compound carries its elements' errors in proportion.", "The states at the Fermi level are averaged over about 0.1 eV.", "A label such as Ga1 counts that element's sites, in the structure's order.", "The formation energy is relative to fcc Ag, α-Ga and fcc Al.", "Our list of phases has no other structure of this formula, so none was compared."], "structure": {"cell": {"a": 2.891, "c": 21.63}, "sites": [["Ag", "2g", 0, 0, 0.3317], ["Ga", "2g", 0, 0, 0.1094], ["Ga", "2h", "1/3", "2/3", 0.2216], ["Ga", "2h", "1/3", "2/3", 0.4394], ["Al", "1c", "1/3", "2/3", 0]], "relaxed_in": "r²SCAN", "before_relaxation": {"source": "a calculated one from the Alexandria database", "space_group": "P-6m2", "cell": {"a": 2.916, "c": 22.249}, "sites": [["Ag", "2g", 0, 0, 0.3299], ["Ga", "2g", 0, 0, 0.1099], ["Ga", "2h", "1/3", "2/3", 0.2196], ["Ga", "2h", "1/3", "2/3", 0.4391], ["Al", "1c", "1/3", "2/3", 0]]}}, "values": {"formation_energy_eV_per_atom": 0.111, "energy_above_hull_meV_per_atom": 130, "cohesive_energy_eV_per_atom": 2.82, "band_gap_eV": 0.0, "states_at_fermi_level_per_eV_per_atom": 0.36, "unenhanced_sommerfeld_coefficient_mJ_per_K2_per_mol_of_atoms": 0.84, "density_g_per_cm3": 7.01, "volume_Å3_per_atom": 17.4, "magnetic_order": "none", "dimensions_of_bonding": 3, "is_polar": false, "nearest_neighbours_Å": {"Ga–Ga": 2.62, "Ag–Ga": 2.87, "Al–Al": 2.89}, "neighbours": {"Ag": "6 Ga (3 at 2.87 and 3 at 2.91 Å) and 6 Ag at 2.89 Å [anticuboctahedron]", "Ga1": "9 Ga (6 at 2.89 and 3 at 2.95 Å) and 3 Al at 2.89 Å [anticuboctahedron]", "Ga2": "9 Ga (6 at 2.89 and 3 at 2.95 Å) and 3 Ag at 2.91 Å [anticuboctahedron]", "Ga3": "7 Ga (1 at 2.62 and 6 at 2.89 Å) and 3 Ag at 2.87 Å", "Al": "6 Al at 2.89 Å and 6 Ga at 2.89 Å [anticuboctahedron]"}, "lowest_mixture_of_other_formulas": [{"formula": "Ga", "share_of_atoms": 0.667}, {"formula": "Ag3Al", "space_group": "R3", "share_of_atoms": 0.222, "formation_energy_eV_per_atom": -0.064, "structure_is_from": "the Materials Project"}, {"formula": "AgAl", "space_group": "Pmmn", "share_of_atoms": 0.111, "formation_energy_eV_per_atom": -0.043, "structure_is_from": "Alexandria"}], "energy_above_that_mixture_meV_per_atom": 130}, "notes_on_the_results": {"notes": ["No moments survive from a start with parallel spins."]}, "run_times": {"relaxation_and_ground_state": ["The learned potential PET-MAD, first guess at the structure, which DFT may not use (9 atoms): 17 s on 4 vCPUs (AMD EPYC).", "r²SCAN single point, 3 runs (9 atoms): from 14 s (288 k-points, light settings) to 27 s (288 k-points, spin-polarised, light settings) on 4 vCPUs (Intel Xeon), summing to 61 s.", "r²SCAN relaxation, 2 runs (9 atoms, 338 k-points): 33 s (4 steps) and 56 s (8 steps) on 4 vCPUs (Intel Xeon).", "r²SCAN relaxation (9 atoms, 867 k-points, 8 steps): 35 s on 16 vCPUs (Intel Xeon).", "r²SCAN single point with band energies (9 atoms, 392 k-points, bands at 136 k-points): 14 s on 16 vCPUs (Intel Xeon).", "Together these used 24 vCPU-minutes."]}}